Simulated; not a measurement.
{"formula": "Zr5CrSb2", "space_group": "I4/mcm", "property": "Mössbauer parameters", "of": {"nucleus": "121Sb"}, "method": {"name": "r²SCAN", "program": "dft", "known_error": "In our tests its isomer shifts missed 16 measured ones by 0.5 mm/s on average, and its quadrupole couplings missed 83 measured ones of various elements, three of them Sb's, by 10% in the median."}, "notes": ["The parameters are for atoms at rest. Velocities are for the γ ray of 37.13 keV. The coupling is eQVzz, for the ground level's tabulated quadrupole moment Q of −543 mb (Stone, IAEA, INDC(NDS)-0833, 2021).", "The hyperfine field rests on the calculated magnetic order, leaves out its orbital and dipolar parts, and isn't given as a value. At Sb in Pd₂MnSb it was 15% too large (Phys. Rev. C 13, OSTI 7362589).", "The isomer shift is against InSb, from the density at the nucleus by a straight line that is fitted to the measured shifts of 16 sites. In our tests that line put InSb itself at +0.47 mm/s, and not at zero. How well it ranks similar crystals hasn't been tested.", "Spin–orbit coupling is left out, which can move the gradients at and beside Sb. In our tests it moved some heavy elements' by next to nothing, and Bi's in Bi₂Se₃ by over half.", "The gradients are those of the magnetic state, whose order, uneven filling of the orbitals or slight distortion can give a site a gradient or an asymmetry that the structure's symmetry forbids.", "Where the asymmetry is near 1, the signs and Vzz's axis say little.", "The remaining notes are on the crystal's structure and ground state.", "r²SCAN puts the magnetic metals Cr, Fe and Co too low in energy beside many of their compounds, so one that has been made can seem unstable, most of all where that element is among its competing phases.", "r²SCAN can give a metal moments that are too large, or that the real one lacks, and can choose the wrong order."], "values": {"sites": {"Sb": {"isomer_shift_mm_per_s": 2.08, "quadrupole_coupling_mm_per_s": 5.55, "Vzz_1e21_V_per_m2": -12.7, "asymmetry": 0.97, "Vzz_axis": "at right angles to c", "contact_hyperfine_field_T": null}}}, "structure": {"cell": {"a": 11.163, "c": 5.559}, "sites": [["Zr", "4b", 0, 0.5, 0.25], ["Zr", "16k", 0.0762, 0.2099, 0], ["Cr", "4a", 0, 0, 0.25], ["Sb", "8h", 0.1622, 0.6622, 0]], "relaxed_in": "r²SCAN", "starting_structure": "a calculated one from the Materials Project"}, "ground_state": {"method": "r²SCAN", "program": "dft", "energy_above_hull_meV_per_atom": 33, "magnetic_order": "antiferromagnetic"}, "notes_on_the_results": {"notes": ["At Sb the calculation gives a contact hyperfine field of zero.", "By Löwdin's projections, Sb's valence shell holds 1.48 s and 3.78 p electrons, of which the p orbital along the axis of Vzz holds 1.29 electrons, and the two across it 1.24 each on average. These counts move charge from anions to cations, so they compare only between sites with like neighbours, and to about 0.03 electron. In our tests an imbalance of under 0.2 electron followed the gradient poorly. In a few test crystals an s electron was worth about −19 mm/s of shift, and a p electron +1."]}, "run_times": {"this_property": ["r²SCAN single point with electric field gradients, 2 runs (16 atoms, spin-polarised): 64 s (320 k-points) and 89 s (648 k-points) on 16 vCPUs (AMD EPYC).", "r²SCAN single point (16 atoms, 320 k-points, spin-polarised): 74 s on 16 vCPUs (AMD EPYC).", "Together these used 61 vCPU-minutes."]}}